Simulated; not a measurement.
{"formula": "Li7SbO6", "space_group": "R3", "property": "lattice thermal conductivity", "of": {"temperature_K": 300}, "method": {"name": "the phonons' Boltzmann equation with three-phonon, four-phonon and isotope scattering, and wave-like tunnelling between branches, on forces from r²SCAN", "program": "The DFT code, phono3py 4.13 and FourPhonon 1.3, with our own scripts for the force constants", "known_error": "In our test of r²SCAN near 300 K on 44 crystals that are bonded in three dimensions, it lay typically 13% above single crystals' measured values and 50% above polycrystals', and one in ten was off by a factor of 2."}, "notes": ["The crystal is taken as perfectly ordered, and any mixing of its elements on one kind of site, as in a solid solution, would usually lower the conductivity, and greatly if their masses differ widely.", "The conductivity is a mean over directions, for the perfect lattice as it is at 0 K, whether or not that survives to this temperature.", "The force constants were fitted to the forces in 100 randomly displaced supercells, with Born charges found by perturbation theory with r²SCAN.", "The strongest bonds set the cubic forces' share, which says little of a loosely held atom.", "The carriers' medians are weighted by the heat that each mode carries, and that of the free path needn't be the product of the other two. These medians follow whichever modes still carry the heat, so more scattering can raise them.", "Branches are counted from the lowest at each wavevector.", "The phonons' mesh has 729 wavevectors, and a listed mode's share of the heat is that of all its equivalent wavevectors together. The modes nearest Γ also stand for the longer waves that the mesh misses, so their shares, and those of the lowest frequencies, depend on the mesh.", "Tunnelling between branches is in the conductivity, and is left out of the shares of the heat and of the medians.", "An element's sites are numbered in the order in which the structure lists them.", "Wavevectors q are in the reciprocal axes of the conventional cell.", "The values leave out spin–orbit coupling.", "The remaining notes are on the crystal's structure and ground state.", "A real form can lie above another if it is made at high pressure or temperature. DFT can also misrank two forms, as r²SCAN puts rutile above anatase, and hcp Co above bcc.", "The gap in r²SCAN is typically 20 to 30% too narrow, by our tests."], "structure": {"cell": {"a": 5.535, "c": 14.513}, "sites": [["Li", "3a", 0, 0, 0], ["Li", "9b", 0.0058, 0.3906, 0.4609], ["Li", "9b", 0.0161, 0.7322, 0.565], ["Sb", "3a", 0, 0, 0.3475], ["O", "9b", 0.0484, 0.6738, 0.0962], ["O", "9b", 0.0573, 0.3538, 0.9325]], "relaxed_in": "r²SCAN", "starting_structure": "a calculated one from the Materials Project"}, "values": {"conductivity_W_per_m_K": 4.9, "conductivity_by_axis_W_per_m_K": {"a": 4.4, "b": 4.4, "c": 6.0}, "isotopically_pure_conductivity_W_per_m_K": 5.0, "conductivity_in_100_nm_grains_W_per_m_K": 3.7, "conductivity_by_axis_within_one_100_nm_grain_W_per_m_K": {"a": 3.3, "b": 3.3, "c": 4.5}, "frequency_below_which_heat_is_carried_in_100_nm_grains_cm-1": {"50%": 89, "90%": 178}, "percent_of_heat_by_the_lowest_three_branches_in_100_nm_grains": 90, "lattice_thermal_diffusivity_mm2_per_s": 1.5, "isochoric_heat_capacity_MJ_per_m3_K": 3.22, "heat_carriers": {"median_free_path_nm": 25, "median_speed_km_per_s": 4.2, "median_lifetime_ps": 6.2, "percent_of_heat_capacity_that_carries_half_the_heat": 0.54}, "frequency_below_which_heat_is_carried_cm-1": {"50%": 78, "90%": 145}, "percent_of_heat_by_frequency_cm-1": {"0 to 50": 26, "50 to 100": 42, "100 to 150": 23, "150 to 200": 3, "200 to 250": 1, "250 to 300": 1, "over 300": 4}, "percent_of_heat_by_branch": {"1": 27, "2": 38, "3": 28, "4": 0, "5": 1, "6": 0, "7 to 42": 6}, "modes_that_carry_the_most_heat": [{"branch": 2, "at": "q = (1/9, 0, 0)", "equivalent_wavevectors": 6, "frequency_cm-1": 37, "speed_km_per_s": 4.9, "lifetime_ps": 28, "percent_of_heat": 7.3}, {"branch": 3, "at": "q = (1/9, 0, 0)", "equivalent_wavevectors": 6, "frequency_cm-1": 53, "speed_km_per_s": 6.7, "lifetime_ps": 12, "percent_of_heat": 5.9}, {"branch": 1, "at": "q = (1/9, 0, 0)", "equivalent_wavevectors": 6, "frequency_cm-1": 30, "speed_km_per_s": 3.9, "lifetime_ps": 21, "percent_of_heat": 3.5}, {"branch": 2, "at": "q = (1/9, 0, 1/3)", "equivalent_wavevectors": 6, "frequency_cm-1": 45, "speed_km_per_s": 4.4, "lifetime_ps": 16, "percent_of_heat": 3.1}, {"branch": 3, "at": "q = (0, 1/9, 1/3)", "equivalent_wavevectors": 6, "frequency_cm-1": 78, "speed_km_per_s": 6.8, "lifetime_ps": 6.8, "percent_of_heat": 3.1}, {"branch": 3, "at": "q = (1/9, 0, 1/3)", "equivalent_wavevectors": 6, "frequency_cm-1": 81, "speed_km_per_s": 7.0, "lifetime_ps": 6.4, "percent_of_heat": 3.1}, {"branch": 1, "at": "q = (0, 0, 1/3)", "equivalent_wavevectors": 2, "frequency_cm-1": 34, "speed_km_per_s": 4.5, "lifetime_ps": 33, "percent_of_heat": 2.8}, {"branch": 2, "at": "q = (0, 0, 1/3)", "equivalent_wavevectors": 2, "frequency_cm-1": 36, "speed_km_per_s": 4.5, "lifetime_ps": 32, "percent_of_heat": 2.7}], "heat_capacity_weighted_anharmonic_linewidth_percent_of_frequency": 3.6, "cubic_forces_at_classical_thermal_displacements_percent_of_harmonic": 17, "four_phonon_percent_of_heat_carrying_phonons_scattering": 6, "tunnelling_percent_of_conductivity": 15}, "ground_state": {"method": "r²SCAN", "program": "dft", "energy_above_hull_meV_per_atom": 23, "magnetic_order": "none"}, "notes_on_the_results": {"notes": ["The conductivity would be 6% higher without four-phonon scattering, and unchanged in the relaxation-time approximation.", "Our own correction for the longest sound waves, which phono3py's mesh samples poorly, gives 15% of the conductivity.", "The grains' walls are taken to scatter every phonon. The conductivity in grains includes 0.73 W/(m K) of tunnelling, which was calculated again with the walls' scattering added to the modes' widths. The values by axis within one grain include tunnelling.", "Tunnelling isn't calculated again for the mean values without four-phonon scattering and with one isotope of each element, but is held at 0.73 W/(m K).", "By the fitted force constants, the lowest optical mode at Γ is 191 cm⁻¹, with 63% of its kinetic energy on O (50% on O1 and 13% on O2) and 37% on Li (24% on Li1); and the lowest mode of the waves that double the cell, at q = (1/2, 0, 1/2), is 97 cm⁻¹, with 54% of its kinetic energy on Sb, 30% on O (16% on O1 and 14% on O2) and 16% on Li. A mode can be low because its atoms are heavy, so these shares needn't show which atom is held most loosely.", "A separate calculation of its harmonic spectrum, by frozen waves, found no imaginary mode at its own wavevectors.", "The remaining notes are on the crystal's structure and ground state.", "Another structure of this formula, one from the Materials Project in space group P1, lies 17 meV per atom below the crystal."]}, "run_times": {"this_property": ["Drawing of randomly displaced supercells: 2 s on 4 vCPUs (Intel Xeon).", "r²SCAN single point, 80 runs: from 6 s (42 atoms, 9 k-points) to 44 s (56 atoms, 12 k-points) on 4 vCPUs, summing to 20 min.", "r²SCAN single point, 24 runs: from 4 s (70 atoms, 2×2×2 k-mesh) to 13 s (70 atoms, 9 k-points) on 16 vCPUs, summing to 2.8 min.", "r²SCAN DFPT permittivity and Born charges with their ground state (14 atoms, 4×4×4 k-mesh, further k-points of its own for the field's response): 8 s on 4 vCPUs (AMD EPYC).", "phono3py and FourPhonon, phonon Boltzmann transport with three-phonon scattering and randomly sampled four-phonon processes, after a fit of force constants to given forces (14 atoms, 729 three-phonon q-points): 6.8 min on 16 vCPUs (Intel Xeon).", "Together these used 3.9 vCPU-hours."]}}